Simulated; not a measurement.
{"formula": "Ca3Bi2O", "space_group": "Cmcm", "property": "surface energy and work function", "of": {"face": "(1 5 0)", "termination": "O, with Bi at 0.47 Å beneath it as cut"}, "method": {"name": "r²SCAN+rVV10 on a slab", "program": "dft"}, "notes": ["The cut breaks 13.0 Ca–Bi (3.31 to 3.50 Å) and 1.9 Ca–O (2.26 Å) bonds per nm², for the two new faces together.", "The slab is bare and stoichiometric. A learned potential (PET-OMat) chose its cut and starting positions, from which r²SCAN+rVV10 relaxed it.", "The values leave out spin–orbit coupling."], "caution": "Some of these results are doubtful; see the notes after them.", "structure": {"cell": {"a": 3.694, "b": 24.343, "c": 7.025}, "sites": [["Ca", "4c", 0, 0.2033, 0.25], ["Ca", "8f", 0, 0.4039, 0.5041], ["Bi", "4c", 0, 0.0016, 0.25], ["Bi", "4c", 0, 0.818, 0.25], ["O", "4c", 0, 0.6498, 0.25]], "relaxed_in": "r²SCAN+rVV10", "starting_structure": "a calculated one from the Alexandria database", "slab": {"atoms": 48, "thickness_A": 11.8, "surface_cell": {"a": 7.02, "b": 15.28, "gamma": 90.0}}}, "values": {"surface_energy_J_per_m2": null, "work_function_eV": null}, "ground_state": {"method": "r²SCAN+rVV10", "program": "dft", "energy_above_hull_meV_per_atom": 38, "magnetic_order": "none"}, "notes_on_the_results": {"notes": ["More than 3.5 Å below the face, neighbouring atoms move 0.5 Å against each other as the slab relaxes, so it may no longer be a piece of this crystal. So its figures are unreliable, and none is given as a value."], "on_the_method": {"known_error": "None applies, since it gives no value."}}, "run_times": {"this_property": ["The learned potential PET-OMat, first guess at the structure, which DFT may not use (12 atoms): 10 s on 4 vCPUs (AMD EPYC).", "The learned potential PET-OMat, screening and relaxations of candidate slabs, 3 runs (at most 112 atoms): from 23 s (1 face) to 4.1 min (14 faces) on 16 vCPUs, summing to 5.6 min.", "r²SCAN+rVV10 relaxation in a fixed cell, 2 runs (cell with vacuum): 15 s (12 atoms, 60 k-points, 4 steps) and 2.3 min (48 atoms, 18 k-points, 6 steps) on 16 vCPUs.", "r²SCAN+rVV10 single point, 2 runs (cell with vacuum): 11 s (12 atoms, 120 k-points) and 57 s (48 atoms, 32 k-points) on 16 vCPUs (AMD EPYC).", "r²SCAN+rVV10 single point, 4 runs: from 1.8 min (12 atoms, 720 k-points) to 3.5 min (12 atoms, 736 k-points) on 4 vCPUs (Intel Xeon), summing to 10 min.", "r²SCAN+rVV10 relaxation in a fixed cell (24 atoms, 30 k-points, cell with vacuum, 7 steps): 61 s on 16 vCPUs (AMD EPYC).", "Together these used 3.4 vCPU-hours.", "These runs were for 3 cuts of its faces together."]}}